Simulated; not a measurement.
{"formula": "K3TaSe4", "space_group": "Pnma", "property": "electronic permittivity and Born charges", "method": {"name": "HSE06 perturbation theory, with the ions held, on the structure from r²SCAN+rVV10", "program": "dft", "known_error": "In our tests of HSE06 on 19 crystals without moments, the electronic permittivity was typically 2% from the measured one, and at worst 35% too low."}, "notes": ["The indices and the reflectance, at normal incidence, hold well below the gap and above the vibrations, and the polarisability is by Clausius and Mossotti's relation. A single permittivity is a mean over directions, and the single index and the reflectance follow from the mean electronic permittivity. The principal indices are listed lowest first, and the birefringence is their spread.", "Tensors have x along a and y in the plane of a and b, and a Born tensor is that of the atom at its site's listed position, with a row for each direction of the field. An element's sites are numbered in the structure's order.", "The structure's stability wasn't tested in HSE06.", "The values leave out spin–orbit coupling.", "The remaining notes are on the crystal's structure and ground state.", "The gap in r²SCAN+rVV10 is typically 20 to 30% too narrow, by our tests."], "structure": {"cell": {"a": 9.59, "b": 11.022, "c": 9.652}, "sites": [["K", "4c", 0.1293, 0.25, 0.0883], ["K", "8d", 0.0563, 0.5455, 0.2915], ["Ta", "4c", 0.2116, 0.25, 0.5156], ["Se", "4c", 0.19, 0.25, 0.762], ["Se", "4c", 0.4824, 0.25, 0.0847], ["Se", "8d", 0.1663, 0.5706, 0.9475]], "relaxed_in": "r²SCAN+rVV10", "starting_structure": "a calculated one from the Materials Cloud three-dimensional crystals database, as copied in the data set Massive Atomic Diversity"}, "values": {"electronic_permittivity": 3.93, "refractive_index": 1.98, "principal_refractive_indices": [1.966, 1.978, 2.007], "birefringence": 0.041, "reflectance_below_the_gap": 0.109, "electronic_polarisability_Å3_per_formula_unit": 30.1, "electronic_permittivity_tensor": [[3.91, 0, 0], [0, 4.03, 0], [0, 0, 3.87]], "born_charges_e": [{"site": "K1", "mean": 1.38, "tensor": [[1.48, 0, 0.02], [0, 1.14, 0], [-0.1, 0, 1.51]]}, {"site": "K2", "mean": 1.14, "tensor": [[1.11, -0.24, -0.06], [-0.04, 1.24, -0.07], [-0.15, -0.09, 1.06]]}, {"site": "Ta", "mean": 2.4, "tensor": [[2.26, 0, 0.07], [0, 2.6, 0], [-0.18, 0, 2.33]]}, {"site": "Se1", "mean": -1.51, "tensor": [[-0.83, 0, 0.15], [0, -0.75, 0], [0.18, 0, -2.93]]}, {"site": "Se2", "mean": -1.47, "tensor": [[-2.51, 0, 0.77], [0, -0.8, 0], [0.52, 0, -1.12]]}, {"site": "Se3", "mean": -1.54, "tensor": [[-1.32, -0.71, -0.29], [-1.01, -2.33, -0.54], [-0.32, -0.66, -0.96]]}]}, "ground_state": {"method": "r²SCAN+rVV10", "program": "dft", "energy_above_hull_meV_per_atom": 0, "magnetic_order": "none"}, "run_times": {"this_property": ["HSE06 single point (32 atoms, 4 k-points): 42 s on 16 vCPUs (Intel Xeon).", "HSE06 DFPT permittivity and Born charges with their ground state (32 atoms, 4 k-points, further k-points of its own for the field's response): 4.3 min on 32 vCPUs (Intel Xeon).", "Together these used 2.5 vCPU-hours."]}}